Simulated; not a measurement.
{"formula": "Sc3Ni2Zn3", "space_group": "P-62m", "property": "surface energy and work function", "of": {"face": "(1 0 -1 0)", "terminations": ["half a plane of ScZn, with Zn at 1.35 Å beneath it as cut", "half a plane of ScZn, with Zn at 1.35 Å beneath it as cut"]}, "method": {"name": "r²SCAN on a slab", "program": "dft", "known_error": "In our r²SCAN tests, work functions were 0.2 eV too low on average and up to 0.7 (37 faces of 16 crystals), and five elements' mean surface energies within 21% of measurement; compounds' are untested."}, "notes": ["The slab has no spin, so any moment that Ni would take up at the face is left out.", "The surface stress is rough: in our test on one face of a metal, it went from 0.8 to 1.9 N/m with the mesh and the thickness.", "The cut leaves half of one plane on each side, and a face that ends in a whole plane can have very different values.", "The slab's two sides end in the same planes, but their atoms may lie differently, so its energy and stress are their means, and any pair of numbers has one for each.", "The slab is bare and stoichiometric. A learned potential (PET-OMat) chose its cut and starting positions, from which r²SCAN relaxed it, with its middle held. A reconstruction may have been missed, and no other thickness was tried."], "structure": {"cell": {"a": 6.737, "c": 3.35}, "sites": [["Sc", "3f", 0.4157, 0, 0], ["Ni", "2d", "1/3", "2/3", 0.5], ["Zn", "3g", 0.7686, 0, 0.5]], "relaxed_in": "r²SCAN", "starting_structure": "a calculated one from the Alexandria database", "slab": {"atoms": 48, "thickness_A": 17.5, "surface_cell": {"a": 3.35, "b": 13.47, "gamma": 90.0}}}, "values": {"mean_surface_energy_J_per_m2": 1.54, "work_function_eV": [3.74, 3.76], "mean_tensile_surface_stress_averaged_over_directions_N_per_m": 0.7, "outer_atoms_move_out_from_slab_middle_A": [{"Zn": -0.17, "Sc": -0.16}, {"Zn": -0.17, "Sc": -0.17}]}, "ground_state": {"method": "r²SCAN", "program": "dft", "energy_above_hull_meV_per_atom": 45, "magnetic_order": "none"}, "notes_on_the_results": {"notes": ["The cut breaks 17.7 Sc–Zn (2.95 Å), 8.9 Sc–Ni (2.63 Å), 8.9 Sc–Sc (3.51 Å), 8.9 Zn–Zn (2.70 Å) and 4.4 Ni–Zn (2.66 Å) bonds per nm², for the two new faces together.", "Another cut of this face gives 1.53 J/m², as the mean of its two sides."]}, "run_times": {"this_property": ["The learned potential PET-OMat, first guess at the structure, which DFT may not use (8 atoms): 8 s on 4 vCPUs (Intel Xeon).", "The learned potential PET-OMat, screening and relaxations of candidate slabs, 3 runs (at most 112 atoms): from 72 s (1 face) to 4.1 min (9 faces) on 16 vCPUs (AMD EPYC), summing to 6.7 min.", "r²SCAN relaxation in a fixed cell, 5 runs (cell with vacuum): from 46 s (40 atoms, 25 k-points, 5 steps) to 1.9 min (48 atoms, 33 k-points, 4 steps) on 16 vCPUs, summing to 6.5 min.", "r²SCAN relaxation in a fixed cell (24 atoms, 66 k-points, cell with vacuum, 4 steps): 5 s on one H100 GPU.", "r²SCAN single point, 7 runs: from 48 s (40 atoms, 64 k-points, cell with vacuum) to 2.7 min (48 atoms, 85 k-points, cell with vacuum) on 16 vCPUs, summing to 9.7 min.", "r²SCAN single point, 3 runs (8 atoms): from 62 s (1,700 k-points) to 2.3 min (1,836 k-points) on 4 vCPUs (Intel Xeon), summing to 5.2 min.", "Together these used 6.5 vCPU-hours and 5 s of an H100.", "These runs were for 6 cuts of its faces together."]}}